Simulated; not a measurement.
{"material": "Pd(111) on TaSi₂(10−11) (C40 structure)", "family": "metal films on ceramics with which they would react", "design": {"metal": "Pd(111)", "substrate": "TaSi2(10-11)"}, "interface": "Pd(111) on TaSi₂(10−11) (C40 structure)", "metal_structure": "fcc", "model": "A clean film on a clean face, at 0 K. It is strained to a common cell with at least six of its atoms to a layer, and never to a smaller one or a multiple of that, even where the two lattices match, so it usually meets the face at many different sites. The work of adhesion is the work to part them, or twice the metal's surface energy if that is less. The contact angle follows from it by the Young–Dupré equation.", "method": "r²SCAN+rVV10 with PAW at 450 eV, in the DFT code. The learned potential PET-MAD searched for the face's reconstruction and the film's placing, and DFT relaxed the lowest that it found, with the ceramic's lower half held and the film's outer layers rigid. There is no dipole correction. Each material's crystal and surface energy, and an insulator's band edges, were calculated once beforehand, and aren't among this design's timed runs.", "check_against_measurements": {"summary": "This method failed its check. On 45 pairs that would react, changes in the work of adhesion were 1.3 J/m² from those of liquid drops, mostly read at second hand, where 0.45 was allowed and predicting none gives 0.94. Under half of the large changes had the right sign. The drops' works were divided by 0.78, for temperature. A real drop lies on the products of its reaction, while this film lies on the unreacted crystal. The angle was not scored, and the height and any barrier are unchecked.", "properties": {}}, "known_limit": "The work to part is the strained film's, while the metal's surface energy is the unstrained one. The contact angle, the cap on the work of adhesion and any interface energy therefore mix the two, and may be biased where the strain changes the film's area by over 5%, as it does in this cell. The size of that bias wasn't calculated.", "work_of_adhesion_J_per_m2": 3.78, "work_to_part_J_per_m2": 4.33, "work_to_part_before_sides_relax_J_per_m2": 4.66, "work_to_part_by_PET_MAD_J_per_m2": 3.78, "given_back_as_sides_relax_J_per_m2": {"film": 0.24, "ceramic": 0.09}, "contact_angle_degrees": 0, "metal_surface_energy_J_per_m2": 1.89, "ceramic_surface_energy_mean_of_both_faces_J_per_m2": 2.44, "first_layer_above_highest_ceramic_atom_angstrom": 1.59, "first_layer_to_nearest_ceramic_atom": {"Pd–Si": {"least_angstrom": 2.22, "mean_angstrom": 2.54, "film_atoms": 12, "film_atoms_near_the_least": 10, "near_means_within_angstrom": 0.35}, "Pd–Ta": {"least_angstrom": 2.59, "mean_angstrom": 2.87, "film_atoms": 12, "film_atoms_near_the_least": 8, "near_means_within_angstrom": 0.35}}, "in_the_top_angstrom_of_a_cell_of_the_bare_face": "2 Si and 1 Ta", "area_angstrom2": 73.9, "film_principal_strains": [-0.0171, -0.0452], "angle_as_laid_between_film_shortest_in_plane_bond_and_face_shortest_repeat_degrees": 14.0, "k_mesh": [3, 3, 1], "crystals": ["TaSi₂ is indexed in P6422, with a = 4.767 Å, c = 6.556 Å, as DFT relaxed it. It started from the Crystallography Open Database's entry 1532207, which PET-MAD relaxed first."], "structure_relaxed_by_PET_MAD": {"cell_angstrom": [[-6.704, -4.556, 0.0], [2.803, -9.112, 0.0], [0.0, 0.0, 29.47]], "elements": ["Si", "Si", "Si", "Si", "Si", "Si", "Si", "Si", "Ta", "Ta", "Ta", "Ta", "Ta", "Ta", "Si", "Si", "Si", "Si", "Si", "Si", "Si", "Si", "Si", "Si", "Si", "Si", "Ta", "Ta", "Ta", "Ta", "Ta", "Ta", "Si", "Si", "Si", "Si", "Si", "Si", "Si", "Si", "Si", "Si", "Si", "Si", "Ta", "Ta", "Ta", "Ta", "Ta", "Ta", "Si", "Si", "Si", "Si", "Pd", "Pd", "Pd", "Pd", "Pd", "Pd", "Pd", "Pd", "Pd", "Pd", "Pd", "Pd", "Pd", "Pd", "Pd", "Pd", "Pd", "Pd", "Pd", "Pd", "Pd", "Pd", "Pd", "Pd", "Pd", "Pd", "Pd", "Pd", "Pd", "Pd", "Pd", "Pd", "Pd", "Pd", "Pd", "Pd", "Pd", "Pd", "Pd", "Pd", "Pd", "Pd", "Pd", "Pd", "Pd", "Pd", "Pd", "Pd"], "positions_angstrom": [[0.242, -3.622, 5.619], [1.643, -8.178, 5.619], [-1.694, -4.965, 5.5], [-0.292, -9.521, 5.5], [-5.029, -3.959, 6.242], [-3.627, -8.515, 6.242], [-2.463, -2.119, 6.922], [-1.061, -6.675, 6.922], [-0.082, -1.247, 6.799], [1.32, -5.803, 6.799], [-2.145, -10.603, 7.307], [-3.546, -6.047, 7.307], [-1.096, -4.055, 8.021], [0.306, -8.611, 8.021], [-3.916, -12.428, 7.916], [-5.317, -7.872, 7.916], [-3.64, -3.614, 8.404], [-2.238, -8.169, 8.404], [-3.984, -9.892, 9.058], [-5.385, -5.336, 9.058], [-1.108, -1.497, 9.158], [0.293, -6.053, 9.158], [-0.751, -10.197, 9.733], [-2.153, -5.642, 9.733], [0.304, -3.706, 10.234], [1.706, -8.262, 10.234], [-2.53, -11.999, 10.262], [-3.931, -7.443, 10.262], [-2.18, -3.164, 10.852], [-0.77, -7.713, 10.871], [0.283, -1.144, 11.44], [1.679, -5.706, 11.457], [-2.516, -9.552, 11.47], [-3.918, -5.002, 11.473], [0.581, -9.777, 11.977], [-0.831, -5.227, 11.98], [-1.152, -11.52, 12.552], [-2.581, -6.976, 12.572], [-3.619, -12.254, 12.581], [-5.028, -7.685, 12.576], [-0.787, -2.744, 13.199], [0.63, -7.269, 13.318], [-3.571, -9.899, 13.771], [-4.999, -5.339, 13.799], [-2.587, -4.513, 13.767], [-1.161, -9.094, 13.785], [2.033, -9.312, 14.305], [0.657, -4.763, 14.271], [-2.181, -11.972, 14.828], [-3.66, -7.441, 14.872], [-2.487, -2.085, 14.941], [-1.215, -6.525, 14.913], [0.437, -2.311, 15.251], [2.038, -6.852, 15.34], [-7.592, -11.79, 17.085], [-7.724, -9.073, 16.459], [-7.881, -6.431, 16.962], [-5.255, -12.93, 17.025], [-5.431, -10.196, 17.123], [-5.428, -7.595, 17.206], [-5.622, -4.896, 16.752], [-3.017, -11.364, 17.213], [-9.801, -13.302, 17.102], [-9.911, -10.578, 17.021], [-10.094, -7.967, 16.914], [-7.516, -14.404, 16.575], [-8.286, -13.136, 19.391], [-8.43, -10.444, 19.364], [-8.577, -7.814, 19.293], [-5.938, -14.278, 19.334], [-6.065, -11.617, 19.417], [-6.232, -8.94, 19.416], [-6.355, -6.274, 19.377], [-3.697, -12.765, 19.404], [-3.839, -10.077, 19.458], [-3.944, -7.404, 19.442], [-10.83, -9.309, 19.305], [-8.13, -15.776, 19.365], [-9.003, -14.484, 21.723], [-9.145, -11.827, 21.723], [-9.287, -9.169, 21.723], [-9.429, -6.511, 21.723], [-6.768, -12.966, 21.723], [-6.91, -10.308, 21.723], [-7.053, -7.65, 21.723], [-7.195, -4.993, 21.723], [-4.534, -11.447, 21.723], [-4.676, -8.789, 21.723], [-4.818, -6.132, 21.723], [-4.96, -3.474, 21.723], [-7.608, -11.7, 23.97], [-7.75, -9.042, 23.97], [-7.892, -6.385, 23.97], [-5.231, -12.839, 23.97], [-5.373, -10.181, 23.97], [-5.516, -7.524, 23.97], [-5.658, -4.866, 23.97], [-2.997, -11.32, 23.97], [-9.842, -13.219, 23.97], [-9.985, -10.561, 23.97], [-10.127, -7.904, 23.97], [-7.466, -14.358, 23.97]]}, "structure_relaxed_by_DFT": {"cell_angstrom": [[-6.704, -4.556, 0.0], [2.803, -9.112, 0.0], [0.0, 0.0, 29.47]], "elements": ["Si", "Si", "Si", "Si", "Si", "Si", "Si", "Si", "Ta", "Ta", "Ta", "Ta", "Ta", "Ta", "Si", "Si", "Si", "Si", "Si", "Si", "Si", "Si", "Si", "Si", "Si", "Si", "Ta", "Ta", "Ta", "Ta", "Ta", "Ta", "Si", "Si", "Si", "Si", "Si", "Si", "Si", "Si", "Si", "Si", "Si", "Si", "Ta", "Ta", "Ta", "Ta", "Ta", "Ta", "Si", "Si", "Si", "Si", "Pd", "Pd", "Pd", "Pd", "Pd", "Pd", "Pd", "Pd", "Pd", "Pd", "Pd", "Pd", "Pd", "Pd", "Pd", "Pd", "Pd", "Pd", "Pd", "Pd", "Pd", "Pd", "Pd", "Pd", "Pd", "Pd", "Pd", "Pd", "Pd", "Pd", "Pd", "Pd", "Pd", "Pd", "Pd", "Pd", "Pd", "Pd", "Pd", "Pd", "Pd", "Pd", "Pd", "Pd", "Pd", "Pd", "Pd", "Pd"], "positions_angstrom": [[0.242, -3.622, 5.619], [1.643, -8.178, 5.619], [-1.694, -4.965, 5.5], [-0.292, -9.521, 5.5], [-5.029, -3.959, 6.242], [-3.627, -8.515, 6.242], [-2.463, -2.119, 6.922], [-1.061, -6.675, 6.922], [-0.082, -1.247, 6.799], [1.32, -5.803, 6.799], [-2.145, -10.603, 7.307], [-3.546, -6.047, 7.307], [-1.096, -4.055, 8.021], [0.306, -8.611, 8.021], [-3.916, -12.428, 7.916], [-5.317, -7.872, 7.916], [-3.64, -3.614, 8.404], [-2.238, -8.169, 8.404], [-3.984, -9.892, 9.058], [-5.385, -5.336, 9.058], [-1.108, -1.497, 9.158], [0.293, -6.053, 9.158], [-0.751, -10.197, 9.733], [-2.153, -5.642, 9.733], [0.304, -3.706, 10.234], [1.706, -8.262, 10.234], [-2.53, -11.999, 10.262], [-3.931, -7.443, 10.262], [-2.178, -3.16, 10.849], [-0.777, -7.711, 10.862], [0.298, -1.141, 11.465], [1.696, -5.703, 11.486], [-2.501, -9.551, 11.488], [-3.901, -4.994, 11.49], [0.589, -9.769, 11.974], [-0.813, -5.22, 11.98], [-1.158, -11.507, 12.56], [-2.567, -6.962, 12.589], [-3.589, -12.279, 12.617], [-4.985, -7.707, 12.602], [-0.76, -2.736, 13.237], [0.648, -7.278, 13.326], [-3.534, -9.91, 13.814], [-4.953, -5.355, 13.841], [-2.548, -4.502, 13.786], [-1.131, -9.076, 13.792], [2.065, -9.308, 14.339], [0.701, -4.761, 14.295], [-2.153, -11.997, 14.864], [-3.612, -7.465, 14.909], [-2.474, -2.082, 14.946], [-1.168, -6.531, 14.91], [0.482, -2.299, 15.285], [2.051, -6.857, 15.363], [-7.608, -11.788, 17.09], [-7.751, -9.102, 16.399], [-7.884, -6.458, 16.97], [-5.266, -12.939, 17.036], [-5.439, -10.21, 17.135], [-5.444, -7.628, 17.219], [-5.638, -4.894, 16.739], [-3.019, -11.375, 17.221], [-9.806, -13.318, 17.108], [-9.944, -10.59, 17.043], [-10.104, -7.968, 16.938], [-7.514, -14.397, 16.545], [-8.281, -13.138, 19.385], [-8.428, -10.438, 19.354], [-8.571, -7.814, 19.293], [-5.936, -14.278, 19.329], [-6.068, -11.616, 19.408], [-6.231, -8.942, 19.424], [-6.351, -6.27, 19.371], [-3.699, -12.762, 19.403], [-3.841, -10.073, 19.454], [-3.94, -7.4, 19.428], [-10.833, -9.304, 19.311], [-8.129, -15.774, 19.359], [-9.003, -14.473, 21.704], [-9.146, -11.815, 21.704], [-9.288, -9.158, 21.704], [-9.43, -6.5, 21.704], [-6.769, -12.954, 21.704], [-6.911, -10.297, 21.704], [-7.053, -7.639, 21.704], [-7.195, -4.982, 21.704], [-4.534, -11.436, 21.704], [-4.676, -8.778, 21.704], [-4.818, -6.121, 21.704], [-4.961, -3.463, 21.704], [-7.608, -11.689, 23.951], [-7.751, -9.031, 23.951], [-7.893, -6.374, 23.951], [-5.232, -12.828, 23.951], [-5.374, -10.17, 23.951], [-5.516, -7.513, 23.951], [-5.658, -4.855, 23.951], [-2.997, -11.309, 23.951], [-9.843, -13.208, 23.951], [-9.985, -10.55, 23.951], [-10.127, -7.892, 23.951], [-7.466, -14.346, 23.951]]}, "work_of_adhesion_is_capped": "The calculated work to part is larger than the metal's own work of cohesion, so the work of adhesion is the latter. The work to part is the interface's, and a margin of under about 0.1 J/m² doesn't settle which would break first.", "notes_on_the_results": {"warnings": ["By PET-MAD's energies of known phases, these two would react, by 0.46 eV an atom. This is their contact before any new phase has grown."]}, "run_times": ["search of a film's placings with PET-MAD (102 atoms): 59 s on 16 vCPUs (Intel Xeon).", "r²SCAN+rVV10 relaxation of a slab, 5 runs (48 to 102 atoms): 62 to 420 s each on 16 vCPUs (Intel Xeon)."]}